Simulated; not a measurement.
{"formula": "FeRhAs6", "space_group": "C2/m", "property": "Bader charges", "method": {"name": "r²SCAN, with Bader's analysis of the density", "program": "our DFT code", "known_error": "In our tests on over 100 crystals, our DFT code's and VASP's mean charges of an element differed by 0.01 e in the median, and by about 0.3 e at most, in perchlorates, where our DFT code's match a calculation with all the electrons."}, "notes": ["Sites are numbered by element in the order of the structure's list, and are given only where an element's atoms differ by 0.05 e or more.", "A Bader charge is not an oxidation state: in a salt it's usually smaller, and in an alloy it also counts how the atoms share the space.", "Our own script averages the atoms' charges, and gives any maximum of the density on a bond between two like atoms of a non-metal or metalloid to those atoms.", "Electrons between the atoms, as in an electride, count as an atom's unless the density has a maximum there.", "The remaining notes are on the crystal's structure and ground state.", "r²SCAN puts the magnetic metals Cr, Fe and Co too low in energy beside many of their compounds, so one that has been made can seem unstable, most of all where that element is among its competing phases.", "r²SCAN can give a metal moments that are too large, or that the real one lacks, and can choose the wrong order."], "caution": "The crystal's structure or ground state is in some doubt; see the notes after the results.", "structure": {"cell": {"a": 11.876, "b": 8.405, "c": 8.399, "beta": 134.99}, "sites": [["Fe", "4e", 0.25, 0.25, 0], ["Rh", "4f", 0.25, 0.25, 0.5], ["As", "4i", 0.1439, 0, 0.2957], ["As", "4i", 0.1515, 0, 0.9979], ["As", "8j", 0.0054, 0.3473, 0.6534], ["As", "8j", 0.1532, 0.3524, 0.1476]], "relaxed_in": "r²SCAN", "starting_structure": "a calculated one from the Alexandria database"}, "values": {"mean_charges_e": {"Fe": 0.4, "Rh": -0.14, "As": -0.04}, "charges_of_unlike_sites_e": {"As1": 0.06, "As2": -0.15, "As3": -0.04, "As4": -0.05}, "mean_basin_volumes_Å3": {"Fe": 11.4, "Rh": 17.0, "As": 19.8}}, "ground_state": {"method": "r²SCAN", "program": "our DFT code", "energy_above_hull_meV_per_atom": 9, "magnetic_order": "antiferromagnetic"}, "notes_on_the_results": {"notes": ["The remaining notes are on the crystal's structure and ground state.", "The ground state's bands, in r²SCAN, touch or overlap only slightly, and that functional can close a real gap."]}, "run_times": {"this_property": ["Our DFT code, r²SCAN single point with Bader charges (32 atoms, 144 k-points, spin-polarised): 4.0 min on 16 vCPUs (Intel Xeon)."]}}